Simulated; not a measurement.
{"formula": "SrCeCuSe4", "space_group": "P2_1/m", "property": "magnetic ground state among collinear orders", "method": {"name": "r²SCAN+rVV10", "program": "dft", "known_error": "On compounds of Ce, Yb and the actinides in our tests, it told rightly whether a magnet has a net moment or is an antiferromagnet in 29 of 41, and gave moments to 30 of 43 that have no magnetic order. Its competing phases and elements may have used any of our builds. Put on one zero, their energies agreed within 0.13 meV per atom in nine of ten, but about one magnetic run in fifty ended in another state."}, "notes": ["The moments are spins alone, and a site's is that within a sphere whose radius is about 0.4 of its atom's shortest bond.", "r²SCAN leaves the 4f electron of trivalent Ce at the Fermi level, which can make an insulator a metal. A partly filled 4f shell has several states in r²SCAN, and a calculation can end in one that is up to 0.1 eV per atom above the lowest.", "r²SCAN+rVV10 can give a metal moments that are too large, or that the real one lacks, and can choose the wrong order.", "The moment on Ce is the spin alone, without the orbital moment, which opposes the spin and is usually larger."], "caution": "Some of these results are doubtful; see the notes after them.", "structure": {"cell": {"a": 7.18, "b": 5.747, "c": 8.68, "beta": 107.21}, "sites": [["Sr", "2e", 0.2309, 0.25, 0.4348], ["Ce", "2e", 0.227, 0.25, 0.9354], ["Cu", "2e", 0.757, 0.25, 0.8156], ["Se", "2e", 0.9202, 0.25, 0.0953], ["Se", "2e", 0.9346, 0.25, 0.6262], ["Se", "4f", 0.4852, 0.5101, 0.7622]], "relaxed_in": "r²SCAN+rVV10", "starting_structure": "a calculated one from the Alexandria database"}, "values": {"magnetic_order": "antiferromagnetic", "kind_of_order_is_decided_in_this_method": true, "net_moment_μB_per_formula_unit": 0.0, "site_moments_μB": {"Ce": [0.63, -0.63]}, "list_of_orders": [{"order": "spins opposed in half of the Ce–Ce pairs at 4.72 Å, all at 5.76 Å, all at 7.17 Å and half at 7.83 Å", "energy_meV_per_magnetic_atom": -10.6}, {"order": "the ground state's order (spins opposed in half of the Ce–Ce pairs at 4.72 Å, all at 5.76 Å, none at 7.17 Å and half at 7.83 Å)", "energy_meV_per_magnetic_atom": -9.8}, {"order": "spins opposed in half of the Ce–Ce pairs at 4.72 Å, none at 5.76 Å, all at 7.17 Å and none at 7.83 Å (0.4 μB on Ce)", "energy_meV_per_magnetic_atom": -1.8}, {"order": "parallel spins", "energy_meV_per_magnetic_atom": 0}]}, "ground_state": {"method": "r²SCAN+rVV10", "program": "dft", "energy_above_hull_meV_per_atom": 8}, "notes_on_the_results": {"notes": ["By their coarse meshes of k-points, the list's energies can be several meV off.", "Spins are opposed in half of the Ce–Ce pairs at 4.72 Å and in all at 5.75 Å. The spins form (010) layers 2.9 Å apart, two up and two down. The pairs that Se bridges at over 140° are Ce–Se–Ce at 5.75 Å (141°), all opposed.", "This is the lowest state found from 11 collinear starts. The list's distances and energies, per Ce, are from rougher runs with fewer k-points, on the structure relaxed from parallel spins. With the two compared states relaxed and with the full k-points, this state lies 10.7 meV per Ce below parallel spins. The order that is lowest in the list has no final run to set against this one, so the pattern of the opposed spins is in doubt. The list leaves out further states, from +0.5 up.", "In its magnetic order, a distortion shifts atoms by up to 0.01 Å, which is averaged out in the structure that is given."]}}